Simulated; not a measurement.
{"formula": "LaMgB12", "space_group": "P4/mmm", "property": "orbital make-up of the electronic states", "method": {"name": "r²SCAN, with Löwdin's projections of the states", "program": "our DFT code", "known_error": "In our tests on 61 crystals, our DFT code and VASP agreed within 0.05 eV on a centre and 1 point on a share nine times in ten, but another choice of orbitals often changes a share by 10 to 60% of itself, and typically moves a centre by 0.1 eV, or by 0.3 for an early metal's d and 0.7 for a metal's p."}, "notes": ["Our DFT code projects the states on free atoms' orbitals, made orthogonal by Löwdin's method, and our own script averages over energy, so counts and shares are approximate.", "A shell's centre is the mean energy of the middle 80% of its filled states, over all its element's atoms, and its marks are the means around their 10% and 90% points. Its count includes its share of the bonds, so a formally empty shell has one too.", "Energies are from the Fermi level, and states are counted down to −12 eV, or −17 for La 5d and B 2p. A shell may have gaps between its marks, so its centre is a mean and needn't be a level. Weight in a distant band can pull a mark far out, and the centre too.", "Densities of states are of both spins, and are converged to about 5%, except beside narrow peaks and in dips. Those at the Fermi level are averaged over about 0.1 eV, so beside a steep edge they take in its tail.", "The rest of the states lies in shells that aren't named, such as most elements' outer s, or in no orbital, as between the atoms. Most metals' empty p shells aren't projected on, so their neighbours' counts and shares take in part of that weight.", "The d shell of La is wide enough to take in part of the neighbours' states, so its weight in the filled states and at the Fermi level can be too high.", "The f shell of La is empty in the free atom, so its count is mixed in from other states, and its weight in the filled states and at the Fermi level depends much on the projection."], "structure": {"cell": {"a": 4.123, "c": 8.267}, "sites": [["La", "1a", 0, 0, 0], ["Mg", "1b", 0, 0, 0.5], ["B", "2h", 0.5, 0.5, 0.1013], ["B", "2h", 0.5, 0.5, 0.4009], ["B", "8t", 0.2004, 0.5, 0.2528]], "relaxed_in": "r²SCAN", "starting_structure": "a calculated one from the Alexandria database"}, "values": {"filled_shells": {"La 5d": {"electrons_per_atom": 1.7, "centre_eV": -4.71, "lower_mark_eV": -10.1, "upper_mark_eV": -0.4}, "La 4f": {"electrons_per_atom": 0.2, "centre_eV": -3.22, "lower_mark_eV": -7.0, "upper_mark_eV": -0.4}, "B 2p": {"electrons_per_atom": 2.5, "centre_eV": -5.75, "lower_mark_eV": -11.9, "upper_mark_eV": -2.6}}, "states_at_the_fermi_level_per_eV_per_atom": 0.079, "mean_states_per_eV_per_atom_in_ranges_from_the_fermi_level": {"−1.5 to 0 eV": 0.051, "−0.3 to 0 eV": 0.073, "0 to 0.3 eV": 0.092, "0 to 1.5 eV": 0.27}, "shares_at_the_fermi_level_percent": {"B 2p": 48, "La 5d": 36, "La 4f": 9, "the rest": 7}, "states_at_the_fermi_level_per_eV_per_atom_of_its_element": {"La 5d": 0.39, "La 4f": 0.1, "B 2p": 0.045}}, "ground_state": {"method": "r²SCAN", "program": "our DFT code", "energy_above_hull_meV_per_atom": 76, "magnetic_order": "none"}, "notes_on_the_results": {"notes": ["Within 1.5 eV of the Fermi level the density of states, per eV and atom and averaged over about 0.1 eV, is highest (0.61) at the upper end of that range. Within 1.5 eV of the Fermi level it is lowest (0.025) at −1.30 eV."]}, "run_times": {"this_property": ["Our DFT code, r²SCAN single point with density of states (14 atoms, 405 k-points, 2,048-point k-mesh for the density of states): 12 s on 16 vCPUs (Intel Xeon)."]}}